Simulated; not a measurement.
{"formula": "CaLaIn", "space_group": "P3m1", "property": "electric field gradients and quadrupole couplings", "method": {"name": "r²SCAN", "program": "dft", "known_error": "In our tests on 74 crystals, 83 quadrupole couplings of various elements lay typically 10% from the measured ones, and within 25% four times in five, though small ones can be far off."}, "notes": ["The gradients are for atoms at rest. Vzz is the tensor's principal value of largest size. A coupling is the size of eQVzz/h, for the isotope's tabulated quadrupole moment Q (Stone, IAEA, INDC(NDS)-0833, 2021). A site's number counts its element's sites in the structure's order.", "Spin–orbit coupling is left out, which can move the gradients at and beside In. In our tests it moved some heavy elements' by next to nothing, and Bi's in Bi₂Se₃ by over half."], "caution": "The crystal's structure or ground state is in some doubt; see the notes after the results.", "values": {"sites": {"Ca1": {"Vzz_1e21_V_per_m2": -0.78, "asymmetry": 0.0, "isotope": "43Ca", "quadrupole_coupling_size_MHz": 0.766, "highest_NQR_line_MHz": 0.164}, "Ca2": {"Vzz_1e21_V_per_m2": 1.27, "asymmetry": 0.0, "isotope": "43Ca", "quadrupole_coupling_size_MHz": 1.25, "highest_NQR_line_MHz": 0.267}, "La1": {"Vzz_1e21_V_per_m2": -1.44, "asymmetry": 0.0, "isotope": "139La", "quadrupole_coupling_size_MHz": 7.19, "highest_NQR_line_MHz": 1.54}, "La2": {"Vzz_1e21_V_per_m2": -1.56, "asymmetry": 0.0, "isotope": "139La", "quadrupole_coupling_size_MHz": 7.75, "highest_NQR_line_MHz": 1.66}, "In1": {"Vzz_1e21_V_per_m2": 3.98, "asymmetry": 0.0, "Vzz_axis": "along c", "isotope": "115In", "quadrupole_coupling_size_MHz": 74.3, "highest_NQR_line_MHz": 12.4}, "In2": {"Vzz_1e21_V_per_m2": 3.21, "asymmetry": 0.0, "Vzz_axis": "along c (towards a neighbouring La)", "isotope": "115In", "quadrupole_coupling_size_MHz": 59.9, "highest_NQR_line_MHz": 9.99}}}, "structure": {"cell": {"a": 5.546, "c": 7.312}, "sites": [["Ca", "1a", 0, 0, 0], ["Ca", "1b", "1/3", "2/3", 0.227], ["La", "1a", 0, 0, 0.4904], ["La", "1c", "2/3", "1/3", 0.7832], ["In", "1b", "1/3", "2/3", 0.7318], ["In", "1c", "2/3", "1/3", 0.259]], "relaxed_in": "r²SCAN", "starting_structure": "a calculated one from the Alexandria database"}, "ground_state": {"method": "r²SCAN", "program": "dft", "energy_above_hull_meV_per_atom": 81, "magnetic_order": "none"}, "notes_on_the_results": {"notes": ["By Löwdin's projections, In1's p orbital along the axis of Vzz holds 0.89 electrons, and the two across it 0.85 each on average; In2's p orbital along the axis of Vzz holds 0.87 electrons, and the two across it 0.97 each on average. These counts move charge from anions to cations, so they compare only between sites with like neighbours, and to about 0.03 electron. In our tests an imbalance of under 0.2 electron followed the gradient poorly.", "At Ca1, Ca2, La1 and La2, a coarser mesh of k-points may change the gradient by up to a quarter, or by 0.04 × 10²¹ V/m² where it is small.", "The remaining notes are on the crystal's structure and ground state.", "The crystal lies 81 meV per atom above another structure of this formula, one from OQMD in space group P6_3/mmc.", "The ground state's bands, in r²SCAN, touch or overlap only slightly, and that functional can close a real gap."]}, "run_times": {"this_property": ["r²SCAN single point with electric field gradients (6 atoms, 2,304 k-points): 17 s on 16 vCPUs (AMD EPYC).", "r²SCAN single point with electric field gradients (6 atoms, 1,152 k-points): 28 s on 4 vCPUs (Intel Xeon).", "r²SCAN single point (6 atoms, 525 k-points): 41 s on 4 vCPUs (AMD EPYC).", "Together these used 9.1 vCPU-minutes."]}}